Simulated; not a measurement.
{"reaction": "[Cr(NH₃)₂(H₂O)₄]³⁺ + NH₃ ⇌ [Cr(NH₃)₃(H₂O)₃]³⁺ + H₂O", "what": "Binding of NH₃, to give Cr(III) with 3 × ammonia, at a net charge of +3", "ligand": {"name": "ammonia", "as_a_neutral_molecule": "NH₃", "SMILES_without_its_movable_protons,_and_with_its_donors_numbered": "[NH3:1]"}, "about": "An equilibrium in water at 25 °C and infinite dilution, of the sort that decides what wet etches, cleans and polishes dissolve and keep in solution. A complex here has one central atom, and is given in its lowest form found, with whatever number of bound waters that has. Ions and ligands are crossed to fill series, so many of these species would really precipitate, polymerise or react further, or form too slowly to be seen, and none of that is considered.", "series": ["Binding of NH₃, to give M(III) with 3 × ammonia, at a net charge of +3", "Binding of L, with a charge of 0, to give Cr(III) with 3 × L, at a net charge of +3", "Binding of NH₃, to give Cr(III) with n × ammonia, at a net charge of +3"], "method": {"solvent": "There are two models of the water, both inside a continuum. The fuller one gives each solute 12 explicit outer waters, beyond any that are bound to its centre. The other has no outer waters. The continuum has no hydrogen bonds, and hydrates small or highly charged ions too weakly, so without outer waters a reaction that neutralises charge is often too favourable by many powers of ten.", "structures": "The learned potential OrbMol-v2, with a cheap continuum and corrections from DFT, searched the number of bound waters, the donors, the protons' places, the shape and the conformation. The lowest forms were then relaxed in B3LYP-D4 by PySCF, in C-PCM water with SMD's radii, with def2-SVP on H to F, def2-TZVP on heavier atoms (less the main groups' f functions), and diffuse functions on N, chalcogens and halogens. They were ranked by their free energy in ωB97M-V, the main method, less 8 kJ/mol for each bound water, which is our estimate of its gain from outer waters. The lowest was given outer waters, as were any close second and any likely form with one or two more bound waters, which may last only among outer ones. The lowest of those was then taken, by that method and the potential's vibrations, or by DFT's own where those were in doubt. It's used in every method. The model with no outer waters uses the form from which that cluster was begun, which needn't be its own lowest. Except under its clusters, a species is described below as it is with no outer waters.", "outer_waters": "The learned potential searched about 250 arrangements of the outer waters on that form, and B3LYP-D4 relaxed the whole of the likeliest cluster in which the solute keeps its protons and ligands. Its vibrations are from one-sided differences of DFT's forces, less the potential's estimate of their anharmonic error. A solute X has the chemical potential of X(H₂O)₁₂, less that of (H₂O)₁₂ at a twelfth of the liquid's concentration. One minimum so stands for the liquid's many arrangements. Bound waters may come off as it relaxes, which leaves more than 12 outer ones, and those further ones are subtracted at water's own chemical potential. The solute's conformation isn't searched again among the waters, so it may keep an inner hydrogen bond that they would really open. A free ligand, or an ion with only water's ligands, usually has the mean of two or three independent searches. Any CCSD(T) value with outer waters is ωB97M-V's, plus what CCSD(T) changes in the reaction without them, in which each proton is for this counted as H₃O⁺ less H₂O. There is none if a species has another form among the waters.", "free_energies": "All methods share the terms for nuclear motion: a rigid rotor with B3LYP-D4's unscaled harmonic vibrations, from differences of its forces, with Grimme's free-rotor entropy for modes under about 100 cm⁻¹. Small imaginary wavenumbers, which waters' nearly free turns often give, count as real. The terms include the spin's multiplicity and the symmetry number, which for a complex and its clusters is that of its donors on the nearest ideal polyhedron, halved if it's chiral and its ligand isn't. A linear complex has the whole molecule's, if that is larger. Other forms, conformers and orbital degeneracy aren't counted. Solutes are at 1 mol/L, and water is the pure liquid.", "energies": "Final energies are single points by PySCF, in the def2-TZVPD basis with density fitting, in SMD's continuum of water at 25 °C, with SMD18's radii for Br and I and at least 2 Å for each metal. Elements past Kr have def2's scalar-relativistic core potentials, and there is no other relativity, no spin–orbit coupling and no counterpoise correction. The second continuum is C-PCM, with 1.2 times the van der Waals radii (1.32 Å for H, and at least 2.4 Å for metals) and no surface tensions. The values in a vacuum are on the same structures. There most ions with two or more negative charges don't bind their last electrons, which only the basis holds in. Open shells are unrestricted. Several fillings of the centre's open shell were tried where its levels lie close.", "water": "With outer waters, a water molecule's chemical potential is the step from (H₂O)₁₂ to (H₂O)₁₃, by the means of about 16 searches of each. Without them, it's that of one molecule in the continuum, at 55.34 mol/L.", "properties": "Charges, spins and Wiberg's bond orders are of ωB97M-V's orbitals in SMD, in intrinsic atomic orbitals that are built on the free atoms' Hartree–Fock orbitals. The frontier levels are that calculation's too, where the lowest empty one is often a diffuse state, and the dipole is about the centre of mass.", "tests": "Of 464 species that were searched again with twice the starts, 13 came out over 14 kJ/mol lower with outer waters, which is 2.5 powers of ten in a constant, and 13 as much higher. The largest fall was 25 kJ/mol. Of 925 searches of outer waters on ions that had several, 1 ended over 25 kJ/mol above their middle one, or the lower of two. Such a stray is left out, but wouldn't be noticed in a complex with a ligand, which nearly always has only one. In 189 reactions with no outer waters, ωB97M-V/def2-QZVPPD was 2.9 kJ/mol from the main method on average (4.2% of their free energies' mean size). In 189 reactions with no outer waters, ωB97M-V by Psi4 was 0.9 kJ/mol from the main method on average (1.3% of their free energies' mean size).", "runs": "The runs below include those on rival forms, whose warnings needn't apply to the forms that are used."}, "results": [{"model": "with 12 outer waters", "equation": "[Cr(NH₃)₂(H₂O)₄]³⁺ + NH₃ ⇌ [Cr(NH₃)₃(H₂O)₃]³⁺ + H₂O", "known_error": "Against 553 binding constants that were measured, or follow from measured constants, ωB97M-V's values with 12 outer waters were 2.5 powers of ten off on average (50% of their mean size), with a mean error of +1.8. The other methods' average misses were: PBE0-D3(BJ) 3.3, r²SCAN-D4 2.9, CCSD(T) 2.5 (on 131). Between like-charged cases that differ only in the ion or the ligand, the 2741 changes were off by 67% of their measured mean size, and 92% of the 1754 of a power of ten or more had the right sign. Within one oxidation state, the 2708 changes were off by 67% of their measured mean size, and 92% of the 1736 of a power of ten or more had the right sign. The check of ωB97M-V, whose marks were 2 powers of ten, 50% and 85%, was missed. For the 270 with a ligand that we class, like this one, as binding by one donor, the mean error was +0.3, with a standard deviation of 1.9. For the 16 with this ion, the mean error was +0.8, with a standard deviation of 3.0. For the 23 with this ligand, the mean error was +1.3, with a standard deviation of 1.1. Too few have this case's charges to give an error for those.", "scatter": "Independent searches of one solute's outer waters scatter by about 6 kJ/mol, which here is a standard deviation of about 1.5 in the value.", "log₁₀ K of binding": {"ωB97M-V": 2.3, "PBE0-D3(BJ)": 2.7, "r²SCAN-D4": 1.5}, "agreement": "The 3 methods agree in sign, and span 1.2, or 52% of ωB97M-V's value. They share the structures and the model of the water, whose errors aren't in that spread."}, {"model": "with no outer waters", "equation": "[Cr(NH₃)₂(H₂O)₄]³⁺ + NH₃ ⇌ [Cr(NH₃)₃(H₂O)₃]³⁺ + H₂O", "known_error": "Against 553 binding constants that were measured, or follow from measured constants, ωB97M-V's values with no outer waters were 9.3 powers of ten off on average (185% of their mean size), with a mean error of +9.3. The other methods' average misses were: PBE0-D3(BJ) 10.0, r²SCAN-D4 10.1, LC-ωPBE-D3(BJ) 10.4, CCSD(T) 9.1 (on 188). Between like-charged cases that differ only in the ion or the ligand, the 2741 changes were off by 121% of their measured mean size, and 93% of the 1754 of a power of ten or more had the right sign. Within one oxidation state, the 2708 changes were off by 120% of their measured mean size, and 93% of the 1736 of a power of ten or more had the right sign. The check of ωB97M-V, whose marks were 2 powers of ten, 50% and 85%, was missed. For the 270 with a ligand that we class, like this one, as binding by one donor, the mean error was +6.9, with a standard deviation of 5.1. For the 16 with this ion, the mean error was +14.1, with a standard deviation of 9.2. For the 23 with this ligand, the mean error was +3.0, with a standard deviation of 1.5. Too few have this case's charges to give an error for those.", "log₁₀ K of binding": {"ωB97M-V": 6.8, "PBE0-D3(BJ)": 7.8, "r²SCAN-D4": 7.1, "LC-ωPBE-D3(BJ)": 8.0}, "agreement": "The 4 methods agree in sign, and span 1.2, or 18% of ωB97M-V's value. They share the structures and the model of the water, whose errors aren't in that spread.", "in_another_continuum": {"ωB97M-V in C-PCM": 7.5}}], "free_energy's_parts_kJ_per_mol": {"ωB97M-V energy in a vacuum": -60.8, "ωB97M-V SMD solvation": 7.8, "B3LYP-D4 nuclear motion, with spin and symmetry": 14.1, "total with no outer waters": -38.9, "ωB97M-V change to the model with outer waters": 25.9, "total with 12 outer waters": -13.0}, "species": [{"species": "[Cr(NH₃)₂(H₂O)₄]³⁺", "spin": "quartet", "spins_tried": ["quartet"], "ωB97M-V_⟨S²⟩": 3.769, "coordination_number": 6, "shape": "octahedral", "opposite_each_other": ["H₂O and H₂O", "H₂O and NH₃", "H₂O and NH₃"], "bonds_to_the_centre": [{"donor": "NH₃", "B3LYP-D4_lengths_Å": [2.046, 2.046], "ωB97M-V_bond_orders": [0.44, 0.44]}, {"donor": "H₂O", "B3LYP-D4_lengths_Å": [2.006, 2.009, 2.032, 2.032], "ωB97M-V_bond_orders": [0.35, 0.35, 0.31, 0.31]}], "ωB97M-V_charges_e": {"Cr": 1.58, "NH₃, on average": 0.29, "H₂O, on average": 0.21}, "ωB97M-V_spin_on_the_centre": 3.02, "most_positive_proton": {"on": "O", "ωB97M-V_charge_e": 0.455, "B3LYP-D4_bond_length_Å": 0.975}, "ωB97M-V_levels_eV": {"highest filled": -12.146, "lowest empty": -0.262}, "ωB97M-V_dipole_D": 3.2, "ωB97M-V_SMD_solvation_energy_kJ_per_mol": -1923.1, "B3LYP-D4_zero_point_energy_kJ_per_mol": 472.1, "symmetry_number": 2, "searched": {"relaxations by the learned potential": 352, "constitutions ranked by DFT": 7, "forms that DFT began to relax": 7}, "its_clusters_with_outer_waters": [{"hydrogen_bonds_given_to_the_outer_waters": 9, "hydrogen_bonds_taken_from_them": 1, "ωB97M-V_charge_on_them_e": 0.78, "B3LYP-D4_bonds_to_the_centre_Å": {"NH₃": [2.066, 2.071], "H₂O": [1.977, 2.015, 2.016, 2.019]}, "ωB97M-V_chemical_potential_less_that_with_no_outer_waters_kJ_per_mol": -72.6}]}, {"species": "NH₃", "spin": "singlet", "most_positive_proton": {"on": "N", "ωB97M-V_charge_e": 0.304, "B3LYP-D4_bond_length_Å": 1.023}, "ωB97M-V_most_negative_donor's_charge_e": -0.91, "ωB97M-V_levels_eV": {"highest filled": -10.225, "lowest empty": 1.528}, "ωB97M-V_dipole_D": 2.06, "ωB97M-V_SMD_solvation_energy_kJ_per_mol": -13.8, "B3LYP-D4_zero_point_energy_kJ_per_mol": 88.7, "symmetry_number": 3, "searched": {"relaxations by the learned potential": 88, "constitutions ranked by DFT": 1, "forms that DFT began to relax": 1}, "its_clusters_with_outer_waters": [{"hydrogen_bonds_given_to_the_outer_waters": 0, "hydrogen_bonds_taken_from_them": 1, "ωB97M-V_charge_on_them_e": -0.11, "ωB97M-V_chemical_potential_less_that_with_no_outer_waters_kJ_per_mol": 13.4}, {"hydrogen_bonds_given_to_the_outer_waters": 0, "hydrogen_bonds_taken_from_them": 1, "ωB97M-V_charge_on_them_e": -0.12, "ωB97M-V_chemical_potential_less_that_with_no_outer_waters_kJ_per_mol": 7.4}, {"hydrogen_bonds_given_to_the_outer_waters": 1, "hydrogen_bonds_taken_from_them": 1, "ωB97M-V_charge_on_them_e": -0.1, "ωB97M-V_chemical_potential_less_that_with_no_outer_waters_kJ_per_mol": 12.0}]}, {"species": "[Cr(NH₃)₃(H₂O)₃]³⁺", "spin": "quartet", "spins_tried": ["quartet"], "ωB97M-V_⟨S²⟩": 3.772, "coordination_number": 6, "shape": "octahedral", "opposite_each_other": ["H₂O and NH₃", "H₂O and NH₃", "H₂O and NH₃"], "bonds_to_the_centre": [{"donor": "NH₃", "B3LYP-D4_lengths_Å": [2.05, 2.051, 2.051], "ωB97M-V_bond_orders": [0.44, 0.43, 0.44]}, {"donor": "H₂O", "B3LYP-D4_lengths_Å": [2.042, 2.042, 2.043], "ωB97M-V_bond_orders": [0.3, 0.3, 0.3]}], "ωB97M-V_charges_e": {"Cr": 1.55, "NH₃, on average": 0.29, "H₂O, on average": 0.2}, "ωB97M-V_spin_on_the_centre": 3.05, "most_positive_proton": {"on": "O", "ωB97M-V_charge_e": 0.451, "B3LYP-D4_bond_length_Å": 0.974}, "ωB97M-V_levels_eV": {"highest filled": -12.135, "lowest empty": -0.014}, "ωB97M-V_dipole_D": 1.9, "ωB97M-V_SMD_solvation_energy_kJ_per_mol": -1898.3, "B3LYP-D4_zero_point_energy_kJ_per_mol": 508.3, "symmetry_number": 3, "searched": {"relaxations by the learned potential": 352, "constitutions ranked by DFT": 7, "forms that DFT began to relax": 7}, "B3LYP-D4_harmonic_wavenumbers_cm⁻¹": "45 49 86 88 113 128 159 163 168 198 204 214 222 232 237 378 380 410 458 467 474 477 478 507 674 694 698 713 720 725 744 757 763 1287 1290 1300 1571 1572 1573 1579 1580 1581 1612 1618 1621 3426 3427 3431 3532 3532 3532 3534 3535 3536 3713 3714 3717 3784 3784 3786", "B3LYP-D4_atoms_Å": "Cr 0.000 0.000 0.000; N -1.505 -0.878 1.082; H -2.416 -0.446 0.889; H -1.593 -1.873 0.849; H -1.363 -0.822 2.096; N 1.393 -1.000 1.126; H 2.342 -0.675 0.910; H 1.375 -2.009 0.939; H 1.263 -0.885 2.137; N 0.055 1.584 1.302; H 0.934 2.108 1.227; H -0.039 1.307 2.286; H -0.704 2.247 1.108; O -0.036 -1.575 -1.299; O 1.497 0.871 -1.081; O -1.403 0.981 -1.116; H 1.778 0.408 -1.890; H -0.681 -1.521 -2.027; H -2.140 0.468 -1.494; H 1.420 1.812 -1.320; H -1.070 1.548 -1.834; H 0.804 -1.863 -1.701", "its_clusters_with_outer_waters": [{"hydrogen_bonds_given_to_the_outer_waters": 9, "hydrogen_bonds_taken_from_them": 2, "ωB97M-V_charge_on_them_e": 0.61, "B3LYP-D4_bonds_to_the_centre_Å": {"NH₃": [2.069, 2.07, 2.08], "H₂O": [1.995, 2.017, 2.028]}, "ωB97M-V_chemical_potential_less_that_with_no_outer_waters_kJ_per_mol": -44.7}], "the_first_cluster's_B3LYP-D4_atoms_Å": "Cr 0.000 0.000 0.000; N -1.672 -0.912 0.836; H -2.497 -0.307 0.770; H -1.912 -1.785 0.356; H -1.556 -1.140 1.827; N 1.244 -0.977 1.335; H 1.754 -0.313 1.936; H 1.939 -1.528 0.818; H 0.759 -1.629 1.958; N -0.225 1.598 1.296; H -0.182 2.476 0.771; H 0.514 1.639 2.011; H -1.124 1.598 1.785; O 0.238 -1.496 -1.348; O 1.632 0.851 -0.771; O -1.279 0.924 -1.257; H 1.734 1.034 -1.747; H -0.539 -2.121 -1.488; H -1.897 0.325 -1.787; H 2.195 1.512 -0.276; H -0.936 1.603 -1.906; H 1.067 -2.041 -1.235; O 2.535 -2.744 -0.873; H 2.512 -3.713 -0.810; H 3.219 -2.550 -1.534; O 1.876 1.352 -3.365; H 2.748 1.506 -3.759; H 1.497 0.530 -3.785; O -1.753 0.714 -4.788; H -1.411 1.531 -4.360; H -2.028 0.967 -5.682; O 3.197 2.543 0.533; H 4.144 2.432 0.257; H 2.990 3.483 0.410; O -2.952 -0.523 -2.666; H -2.724 -0.143 -3.545; H -3.827 -0.144 -2.394; O -1.973 -2.848 -1.704; H -2.441 -2.102 -2.157; H -1.973 -3.587 -2.331; O -3.522 2.044 0.078; H -2.679 1.787 -0.353; H -3.562 3.009 0.001; O -5.181 0.593 -1.583; H -5.706 1.177 -2.151; H -4.682 1.196 -0.980; O 0.514 -0.816 -4.140; H 0.346 -1.068 -3.210; H -0.312 -0.373 -4.439; O 5.763 2.164 -0.266; H 6.424 2.373 0.414; H 5.929 1.234 -0.489; O -0.511 2.597 -3.165; H 0.442 2.383 -3.311; H -0.574 3.559 -3.072; O 2.324 1.346 2.835; H 2.793 1.572 3.652; H 2.769 1.848 2.114"}], "run_times": ["a search by a learned potential (OrbMol-v2, with a cheap continuum), with single points by B3LYP-D4 in C-PCM water in PySCF, 4 runs (3 to 22 atoms): 18 to 246 s each on 8 vCPUs (AMD EPYC, Intel Xeon).", "relaxation of the likeliest forms by B3LYP-D4 in C-PCM water, in PySCF, 2 runs (21 to 22 atoms): 781 to 861 s each on 8 vCPUs (Intel Xeon).", "a search by a learned potential (OrbMol-v2, with a cheap continuum), with single points and forces by B3LYP-D4 in C-PCM water in PySCF, 2 runs (21 to 22 atoms): 295 to 355 s each on 8 vCPUs (AMD EPYC, Intel Xeon).", "relaxation of the likeliest forms by B3LYP-D4 in C-PCM water, in PySCF, 2 runs (3 to 4 atoms): 17 to 23 s each on 4 vCPUs (AMD EPYC).", "vibrations by B3LYP-D4 in C-PCM water, in PySCF, 2 runs (3 to 4 atoms): 5 to 7 s each on 4 vCPUs (AMD EPYC).", "def2-TZVPD single points in PySCF, in four functionals in SMD water, and in ωB97M-V also in C-PCM and a vacuum, 9 runs (3 to 22 atoms): 11 to 773 s each on 4 vCPUs (AMD EPYC, Intel Xeon).", "vibrations by B3LYP-D4 in C-PCM water, in PySCF, 2 runs (21 to 22 atoms): 378 to 546 s each on 16 vCPUs (AMD EPYC, Intel Xeon).", "a search of outer waters by a learned potential (OrbMol-v2, with a cheap continuum), 5 runs (40 to 58 atoms): 514 to 1,306 s each on 32 vCPUs (AMD EPYC, Intel Xeon).", "relaxation with outer waters by B3LYP-D4 in C-PCM water, in PySCF, 5 runs (40 to 58 atoms): 252 to 1,693 s each on 16 vCPUs (AMD EPYC).", "vibrations with outer waters by B3LYP-D4 in C-PCM water, in PySCF, 9 runs (40 to 58 atoms): 763 to 3,001 s each on 32 vCPUs (AMD EPYC, Intel Xeon).", "def2-TZVPD single points in PySCF, in three functionals in SMD water, 2 runs (57 to 58 atoms): 1,524 to 1,667 s each on 16 vCPUs (AMD EPYC).", "def2-TZVPD single points in PySCF, in three functionals in SMD water, 3 runs (40 atoms): 663 to 699 s each on 8 vCPUs (AMD EPYC)."]}